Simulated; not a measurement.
{"formula": "BaAu2GaAl", "space_group": "I-4m2", "property": "Mössbauer parameters", "of": {"nucleus": "197Au"}, "method": {"name": "r²SCAN", "program": "dft", "known_error": "Those of linear gold(I) were 11 to 38% too small, and those of square-planar gold(III) up to 1.9 mm/s off, most of all where the measured one is near zero."}, "notes": ["Spin–orbit coupling is left out, which can move the gradients at and beside Au. In our tests it moved some heavy elements' by next to nothing, and Bi's in Bi₂Se₃ by over half.", "The line was fitted to shifts from −1.47 to +2.45 mm/s, so one outside that range may be further off."], "values": {"sites": {"Au": {"isomer_shift_mm_per_s": null, "quadrupole_splitting_mm_per_s": 0.71, "Vzz_1e21_V_per_m2": 6.66, "asymmetry": 0.02, "Vzz_axis": "along c"}}}, "structure": {"cell": {"a": 4.514, "c": 11.406}, "sites": [["Ba", "2a", 0, 0, 0], ["Au", "4e", 0, 0, 0.3645], ["Ga", "2c", 0, 0.5, 0.25], ["Al", "2d", 0, 0.5, 0.75]], "relaxed_in": "r²SCAN", "starting_structure": "a calculated one from the Alexandria database"}, "ground_state": {"method": "r²SCAN", "program": "dft", "energy_above_hull_meV_per_atom": 56, "magnetic_order": "none"}, "notes_on_the_results": {"notes": ["The parameters are for atoms at rest. Velocities are for the γ ray of 77.3 keV. The splitting has the sign of eQVzz, for the ground level's tabulated quadrupole moment Q of +547 mb (Stone, IAEA, INDC(NDS)-0833, 2021).", "At Au the isomer shift comes out as +5.25 mm/s.", "By Löwdin's projections in the DFT code, Au's d orbitals hold 9.59 electrons, and dxy + dx²−y² − (dxz + dyz)/2 − dz² is −0.07, with z along the axis of Vzz. These counts move charge from anions to cations, so they compare only between sites with like neighbours, and to about 0.03 electron. A positive imbalance makes Vzz more positive, but uneven p orbitals, which aren't counted, often outweigh it.", "The isomer shift is against a source in Pt, from the density at the nucleus by a straight line that is fitted to the measured shifts of 12 sites. It misses those by nearly a fifth of their range, so the shift isn't given as a value."]}, "run_times": {"this_property": ["r²SCAN single point with electric field gradients (5 atoms, 3,888 k-points): 87 s on 4 vCPUs (Intel Xeon).", "r²SCAN single point with electric field gradients on a coarser k-mesh as a check (5 atoms, 1,600 k-points): 17 s on 4 vCPUs (Intel Xeon).", "r²SCAN single point (5 atoms, 864 k-points): 30 s on 4 vCPUs (Intel Xeon).", "Together these used 8.9 vCPU-minutes."]}}